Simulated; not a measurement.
{"material": "amorphous As₂₉Te₇₁", "nominal_atomic_percent": {"As": 29.0, "Te": 71.0}, "how_its_cells_were_made": "A learned potential (a NEP) cooled 6 melts of about 100 atoms (starting temperature 1200 K) at 0.7 K/ps, under 0.3 GPa, and another, PET-MAD, annealed them. VASP, in r²SCAN+rVV10 without spin, then relaxed each glass's atoms and volume at 0 K. The melts were cooled under a load, which was chosen to bring six trial glasses near their measured densities. So fast a quench leaves more disorder than a real glass has, and the composition may really crystallise or unmix.", "cell": "Number 2 of 6. One cell's values scatter about the glass's.", "atoms_in_the_cell": {"As": 30, "Te": 73}, "structure": {"method": "A learned potential's quench, last relaxed in r²SCAN+rVV10 by our DFT code.", "cubic_cell_side_angstrom": 15.11, "positions_angstrom": {"As": [[10.97, 8.54, 1.46], [7.89, 11.34, 14.82], [1.4, 5.44, 6.63], [10.87, 1.47, 12.76], [2.53, 14.32, 13.44], [5.67, 2.56, 6.76], [2.39, 12.63, 7.45], [11.45, 9.66, 5.23], [3.44, 6.11, 5.38], [3.46, 10.33, 10.37], [13.14, 12.2, 6.2], [10.97, 12.08, 4.99], [6.2, 15.02, 3.4], [5.43, 5.14, 9.9], [8.35, 4.83, 12.6], [10.61, 8.58, 14.07], [8.23, 13.82, 2.62], [13.94, 10.07, 5.29], [8.41, 5.64, 14.97], [7.83, 1.17, 4.89], [4.77, 11.3, 12.23], [12.87, 10.78, 8.84], [8.21, 8.07, 14.5], [2.9, 5.28, 13.1], [4.84, 0.49, 7.92], [3.17, 2.0, 9.07], [4.12, 4.07, 8.06], [10.79, 5.3, 12.44], [2.85, 14.0, 2.03], [11.14, 9.39, 7.68]], "Te": [[14.99, 13.92, 5.65], [5.83, 9.03, 2.38], [11.27, 3.96, 10.22], [9.45, 3.39, 6.72], [10.8, 5.71, 4.05], [2.15, 10.1, 4.54], [2.36, 0.88, 0.35], [5.04, 3.88, 13.58], [3.28, 6.36, 10.73], [13.45, 3.16, 3.08], [3.71, 12.59, 15.08], [14.03, 14.92, 8.55], [13.73, 0.44, 0.02], [11.75, 3.46, 14.19], [14.64, 12.87, 14.74], [13.39, 13.13, 12.02], [4.7, 9.1, 13.65], [11.85, 6.11, 1.5], [10.36, 11.19, 13.92], [7.27, 11.07, 11.3], [12.47, 9.09, 10.96], [7.81, 14.01, 0.01], [6.11, 1.92, 1.66], [8.84, 2.63, 9.35], [6.44, 5.31, 4.45], [5.81, 5.67, 0.45], [10.51, 13.17, 10.51], [12.87, 5.71, 7.01], [9.22, 11.13, 8.08], [4.97, 14.73, 12.29], [3.51, 8.55, 6.41], [5.09, 2.0, 10.9], [1.42, 3.06, 12.7], [15.07, 4.06, 1.0], [1.51, 2.86, 6.0], [13.94, 0.59, 11.32], [8.29, 2.22, 12.87], [0.16, 8.71, 11.84], [4.64, 11.48, 8.33], [6.35, 12.5, 5.57], [4.36, 11.21, 3.25], [6.07, 7.3, 8.46], [3.38, 14.58, 5.97], [2.55, 4.38, 1.86], [13.96, 5.78, 10.49], [2.44, 6.92, 3.08], [14.68, 6.36, 4.98], [7.91, 14.41, 6.85], [7.75, 13.82, 10.63], [11.57, 1.78, 5.82], [1.3, 11.76, 10.91], [8.19, 10.59, 2.26], [8.75, 6.85, 8.24], [0.53, 12.75, 2.45], [13.12, 10.02, 1.69], [14.73, 9.33, 7.69], [9.68, 7.78, 10.7], [10.94, 14.91, 14.88], [0.2, 8.03, 0.72], [8.42, 7.17, 3.82], [1.23, 9.98, 14.18], [13.55, 3.06, 7.53], [9.92, 0.73, 3.17], [14.13, 0.4, 2.86], [4.02, 2.73, 4.69], [11.19, 14.85, 8.21], [11.24, 12.12, 2.36], [0.59, 3.52, 10.15], [7.6, 9.98, 6.13], [1.93, 14.14, 9.56], [6.92, 8.06, 12.19], [8.0, 3.47, 2.94], [14.52, 6.39, 13.26]]}}, "density": {"method": "The volume that VASP's r²SCAN+rVV10 gave after the learned potential's quench.", "known_error": "It was about 4% under the measured density in 32 chalcogenide glasses and films.", "g_per_cm3": 5.57}, "thermal_conductivity": {"method": "Calculated by the harmonic theory of Allen and Feldman, in r²SCAN+rVV10 without spin, by our plane-wave PAW DFT code. That relaxed the cell's atoms again at its volume, to 0.003 eV/Å, and found its force constants by perturbation theory, at 300 eV and Γ. They were interpolated to 4×4×4 wavevectors. The long-ranged forces of the Born charges are left out in this cell, where the filled and empty levels at that k-point, which may be a defect's, lie within 0.5 eV, and the levels there are smeared by 0.05 eV. A mode's diffusivity sums its couplings to the others by the heat flux, and we gave that sum's delta function a Gaussian's standard deviation of 0.26 meV, which is four spacings of the lower half of the modes. The modes have Bose–Einstein statistics, and the structure is frozen at every temperature. Anharmonicity, the long free paths of sound waves, any electrons' heat and a film's interfaces are left out.", "known_error": "It usually reads low, and it failed its check on changes. For about 35 chalcogenide glasses and films at room temperature, it gave a median of about 0.75 of the measured value, and 0.6 to 1.15 for eight in ten. Most bulk selenides read about 0.7, as did Ge₂Sb₂Te₅, the best-measured film, while one laboratory's films and two Te-rich glasses mostly read high. It followed the changes among bulk Ge–Ga–Se glasses, but among like tellurides it did worse than assuming none. Other temperatures are unchecked, and many such glasses soften or crystallise below 600 K.", "cautions": ["Some of these results are doubtful; see the notes after them."], "at_300_k_w_per_m_k": 0.132, "along_x_y_and_z_at_300_k_w_per_m_k": [0.139, 0.13, 0.125], "by_temperature_w_per_m_k": {"100 K": 0.125, "150 K": 0.129, "200 K": 0.131, "250 K": 0.131, "300 K": 0.132, "400 K": 0.132, "500 K": 0.132, "600 K": 0.132}, "notes_on_the_results": {"cautions": ["In this cell, some interpolated modes away from Γ are imaginary, and are left out."]}}, "run_times": ["r²SCAN+rVV10 relaxation, perturbation theory and Allen–Feldman sums in our DFT code (103 atoms): 3,621 s on 16 vCPUs (AMD EPYC)."]}